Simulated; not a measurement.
{"formula": "SnGe2Si", "space_group": "I-42d", "property": "Seebeck coefficient against doping and temperature", "of": {"carriers": "holes"}, "method": {"name": "Boltzmann equation at a constant relaxation time, on HSE06's bands with spin–orbit coupling, as our own script fitted them to its levels and r²SCAN's", "program": "The DFT code and BoltzTraP2 26.3.1", "known_error": "In our tests on 16 doped crystals with gaps under 1 eV in r²SCAN, it missed 66 measured coefficients by 20 μV/K in the median, and nine in ten by under 70."}, "notes": ["BoltzTraP2 interpolated the bands from 507 k-points that symmetry leaves distinct, and misses further points near the edges by about 3 meV.", "Each mass is that of one parabolic band with as many holes and the same conductivity or Seebeck coefficient. Those are of the holes alone, and count the undoped crystal's own among them.", "The values without an axis are for grains of all orientations side by side.", "While one sign of carrier conducts, the coefficient depends on how the relaxation time changes with energy, and not on its length. The second set of values has scattering in proportion to the density of states, which in doped crystals missed measurements by more, nearly always falling short, and sometimes had the wrong sign.", "Doping only moves the Fermi level in the static crystal's bands, which is crude at 10²¹ per cm³. Phonon drag and polarons are left out, and whether the crystal can be so doped or so heated isn't calculated."], "caution": "Some of these results are doubtful; see the notes after them.", "structure": {"cell": {"a": 5.837, "c": 11.575}, "sites": [["Sn", "4a", 0, 0, 0], ["Ge", "8d", 0.2837, 0.25, 0.125], ["Si", "4b", 0, 0, 0.5]], "relaxed_in": "r²SCAN", "starting_structure": "a calculated one from the Alexandria database"}, "values": {"net_doping_per_cm3": [1e+18, 1e+19, 1e+20, 1e+21], "seebeck_coefficient_microvolt_per_K": {"300 K": [403, 219, 93, 31], "600 K": [524, 330, 163, 60], "900 K": [499, 399, 218, 86]}, "seebeck_coefficient_with_scattering_by_density_of_states_microvolt_per_K": {"300 K": [309, 144, 49, 14], "600 K": [433, 243, 96, 27], "900 K": [463, 309, 140, 39]}, "seebeck_coefficient_by_axis_microvolt_per_K": {"a": {"300 K": [404, 220, 92, 31], "600 K": [525, 331, 163, 60], "900 K": [486, 400, 219, 87]}, "c": {"300 K": [400, 216, 94, 30], "600 K": [523, 329, 163, 59], "900 K": [524, 398, 217, 85]}}, "conductivity_over_relaxation_time_1e18_per_ohm_m_s": {"300 K": [0.089, 0.87, 8.0, 75], "600 K": [0.083, 0.82, 8.0, 74], "900 K": [0.089, 0.8, 7.9, 73]}, "conductivity_over_relaxation_time_by_axis_1e18_per_ohm_m_s": {"a": {"300 K": [0.086, 0.84, 7.9, 74], "600 K": [0.081, 0.81, 7.9, 73], "900 K": [0.089, 0.79, 7.7, 72]}, "c": {"300 K": [0.095, 0.92, 8.2, 76], "600 K": [0.087, 0.86, 8.3, 75], "900 K": [0.091, 0.83, 8.1, 74]}}, "undoped_seebeck_coefficient_microvolt_per_K": {"600 K": -245, "900 K": -173}, "undoped_seebeck_coefficient_with_scattering_by_density_of_states_microvolt_per_K": {"600 K": 161, "900 K": 115}, "undoped_seebeck_coefficient_by_axis_microvolt_per_K": {"a": {"600 K": -325, "900 K": -223}, "c": {"600 K": -31, "900 K": -48}}, "undoped_conductivity_over_relaxation_time_1e18_per_ohm_m_s": {"600 K": 0.0011, "900 K": 0.044}, "undoped_conductivity_over_relaxation_time_by_axis_1e18_per_ohm_m_s": {"a": {"600 K": 0.0012, "900 K": 0.047}, "c": {"600 K": 0.00087, "900 K": 0.037}}, "undoped_carriers_of_each_sign_per_cm3": {"600 K": 5000000000000000.0, "900 K": 2.2e+17}, "fermi_level_below_the_valence_band_top_eV": {"300 K": [-0.04, 0.02, 0.14, 0.46], "600 K": [-0.16, -0.04, 0.12, 0.45], "900 K": [-0.3, -0.13, 0.08, 0.44]}, "conductivity_mass_in_electron_masses": {"300 K": [0.32, 0.32, 0.35, 0.38], "600 K": [0.34, 0.34, 0.35, 0.38], "900 K": [0.35, 0.35, 0.36, 0.39]}, "seebeck_mass_in_electron_masses": {"300 K": [0.49, 0.52, 0.71, 1.0], "600 K": [0.64, 0.65, 0.74, 1.0], "900 K": [0.74, 0.75, 0.81, 1.0]}, "highest_power_factor_over_relaxation_time_1e10_W_per_m_K2_s": {"300 K": 7.5, "600 K": 27, "900 K": 55}, "doping_at_that_power_factor_per_cm3": {"300 K": 7e+20, "600 K": 7e+20, "900 K": 8e+20}, "seebeck_coefficient_at_that_power_factor_microvolt_per_K": {"300 K": 37, "600 K": 71, "900 K": 98}, "with_a_coefficient_of_at_least_100_microvolt_per_K": {"highest_power_factor_over_relaxation_time_1e10_W_per_m_K2_s": {"300 K": 6.5, "600 K": 26, "900 K": 55}, "doping_at_that_power_factor_per_cm3": {"300 K": 8e+19, "600 K": 3e+20, "900 K": 7e+20}, "seebeck_coefficient_at_that_power_factor_microvolt_per_K": {"300 K": 101, "600 K": 100, "900 K": 100}}, "gap_of_these_bands_eV": 0.92}, "ground_state": {"method": "r²SCAN", "program": "dft", "energy_above_hull_meV_per_atom": 38, "magnetic_order": "none"}, "notes_on_the_results": {"notes": ["The bands are r²SCAN's, corrected by a fit to HSE06's own levels at 53 k-points. Near the edges the fit misses a point that is left out of it by about 8 meV, on average.", "The bands have a gap of 0.92 eV, against a gap of 0.59 eV in r²SCAN with spin–orbit coupling. HSE06 was made self-consistent on a thin k-mesh, which can widen a narrow gap by about 0.05 eV.", "Within 0.3 eV of their top, the valence bands have maxima at Γ (one valley, shared by 2 bands).", "The undoped crystal's own electrons and holes change the coefficient by 10 μV/K or more up to 10¹⁸ per cm³ at 900 K, and the second set's often at heavier doping and lower temperature too. Those values hang on the gap, and on giving electrons and holes the same relaxation time.", "The undoped values hang on the gap, and the coefficient above all on the assumption that electrons and holes have the same relaxation time. At 600 and 900 K the two sets disagree even in its sign, so the bands alone don't settle it. At 600 K they hold only for a perfect crystal, since a real one's defects can outnumber so few carriers. At 300 K the gap is too wide for the sums to give them.", "The highest power factor is sought among the dopings of 10¹⁷ to 10²¹ per cm³ that give the coefficient the carriers' own sign, and leave the Fermi level within 0.5 eV of the gap. At 300, 600 and 900 K its coefficient is under 100 μV/K in size, so the carriers' own conduction of heat would leave a poor thermoelectric.", "The remaining notes are on the crystal's structure and ground state.", "At its size, the gap in r²SCAN is typically 20 to 40% too narrow, by our tests, and can be under half the real one."]}, "run_times": {"this_property": ["r²SCAN+SOC single point with band energies, 9 runs (8 atoms, 5×5×5 k-mesh): from 9 s (bands at 5 k-points) to 29 s (bands at 110 k-points) on 16 vCPUs (AMD EPYC), summing to 3.0 min.", "Gaussian-process model of a hybrid's correction to the bands, 3 runs: 2 to 3 s each on 4 vCPUs (AMD EPYC), summing to 8 s.", "HSE06+SOC single point with band energies, 2 runs (8 atoms, 16 k-points, light settings): 2.4 min (bands at 20 k-points) and 3.0 min (bands at 28 k-points) on 16 vCPUs (AMD EPYC).", "BoltzTraP2, band interpolation and Boltzmann transport (8 atoms, 18 bands, 507 irreducible k-points): 16 s on 4 vCPUs (AMD EPYC).", "BoltzTraP2, band interpolation and search for valleys (8 atoms, 18 bands, 507 irreducible k-points): 20 s on 4 vCPUs (AMD EPYC).", "Together these used 2.3 vCPU-hours."]}}